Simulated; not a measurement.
{"formula": "Rb2TeBr6", "space_group": "Fm-3m", "property": "the gap, split-off energies, and Rashba and valley splittings of an insulator", "method": {"name": "a study of the band edges with spin–orbit coupling, starting from the crystal as relaxed in r²SCAN+rVV10", "program": "dft", "settings": {"functional": "r2SCAN"}, "run_in": "r²SCAN with spin–orbit coupling", "as_run": ["The DFT code calculated the crystal again in r²SCAN with spin–orbit coupling, self-consistently and with no atom moved."], "in_general": "The DFT code finds the band edges self-consistently with spin–orbit coupling, on the ground state's structure. A Rashba or other linear coefficient is half the slope at which the spins' branches part, from where time reversal joins them. In r²SCAN, split-off energies lie typically 5% under the measurements in Carrier and Wei (arXiv:cond-mat/0403409). One giant Rashba splitting matches Sakano's photoemission (arXiv:1205.3005). The gaps are too narrow. The DFT code gives the levels and spins. Our own scripts take their differences and slopes, and take the crystal field out of a split-off energy by Hopfield's model."}, "notes": ["The DFT code calculated the crystal again in r²SCAN with spin–orbit coupling, self-consistently and with no atom moved.", "The crystal has an inversion, which with time reversal keeps every level twofold, so no band's spins are split."], "structure": {"cell": {"a": 10.701}, "sites": [["Rb", "8c", 0.25, 0.25, 0.25], ["Te", "4a", 0, 0, 0], ["Br", "24e", 0.2528, 0, 0]], "relaxed_in": "r²SCAN+rVV10", "starting_structure": "a calculated one from the Materials Project"}, "values": {"band_gap_with_spin–orbit_coupling_in_r²SCAN_in_eV": 1.95, "split-off_energy_of_the_valence_edge_in_r²SCAN_in_eV": null, "spin_splitting_at_the_valence_edge_in_r²SCAN_in_meV": 0, "linear_coefficient_of_the_valence_edge's_spin_splitting_in_r²SCAN_in_eV_Å": 0, "share_of_Rashba's_pattern_in_the_valence_edge's_spins_in_r²SCAN_in_%": 0, "share_of_the_valence_edge's_spins_on_one_axis_in_r²SCAN_in_%": null, "overall_share_of_the_valence_edge's_spins_on_one_axis_in_r²SCAN_in_%": null, "split-off_energy_of_the_conduction_edge_in_r²SCAN_in_eV": null, "spin_splitting_at_the_conduction_edge_in_r²SCAN_in_meV": 0, "linear_coefficient_of_the_conduction_edge's_spin_splitting_in_r²SCAN_in_eV_Å": 0, "share_of_Rashba's_pattern_in_the_conduction_edge's_spins_in_r²SCAN_in_%": 0, "share_of_the_conduction_edge's_spins_on_one_axis_in_r²SCAN_in_%": null, "overall_share_of_the_conduction_edge's_spins_on_one_axis_in_r²SCAN_in_%": null, "valley_splitting_of_the_valence_edge_in_r²SCAN_in_meV": 0}, "notes_on_the_results": {"notes": ["Band gap with the coupling: 1.95 eV, indirect, from W to L, against 2.03 eV without it.", "Without the coupling, neither edge is a threefold level that lies clear of the other bands, so no split-off energy is given."]}, "run_times": {"this_calculation": ["r²SCAN single point, 2 runs (9 atoms): 5 s (5×5×5 k-mesh) and 7 s (3×3×3 k-mesh) on 4 vCPUs (Intel Xeon).", "r²SCAN single point with band energies, 2 runs (9 atoms, 3×3×3 k-mesh): 6 s (bands at 22 k-points) and 10 s (bands at 13 k-points) on 4 vCPUs (Intel Xeon).", "r²SCAN+SOC single point with band energies (9 atoms, 3×3×3 k-mesh, with a search for the band edges over many further k-points): 11 s on 16 vCPUs (Intel Xeon).", "Together these used 4.8 vCPU-minutes."]}}